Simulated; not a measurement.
{"formula": "BiMnS2Br", "space_group": "C2/m", "property": "magnetic ground state among collinear orders", "method": {"name": "r²SCAN", "program": "dft", "known_error": "On insulators without a U in our tests, it told rightly whether a magnet has a net moment or is an antiferromagnet in 124 of 135, missed measured ordered moments by 0.4 μB on average, and gave an order to 9 of 22 that really have none. Its competing phases and elements may have used one too. Put on one zero, their energies agreed within 0.13 meV per atom in nine of ten, but about one magnetic run in fifty ended in another state."}, "notes": ["The moments are spins alone, and a site's is that within a sphere whose radius is about 0.4 of its atom's shortest bond.", "A label such as Mn1 counts that element's sites, in the structure's order.", "The values with spin–orbit coupling rest on a further run, with no atom moved and the spins started along c. All the others leave it out.", "Without spin–orbit coupling, the gap in r²SCAN of a compound of Pb, Bi or Po can be far wider than the real one, as it is in PbTe and Bi₂Te₃.", "With spin–orbit coupling a gap in r²SCAN is usually too narrow, so it needn't be nearer the real one than the gap without."], "caution": "Some of these results are doubtful; see the notes after them.", "structure": {"cell": {"a": 12.711, "b": 3.938, "c": 9.492, "beta": 91.71}, "sites": [["Bi", "4i", 0.287, 0, 0.1975], ["Mn", "2a", 0, 0, 0], ["Mn", "2c", 0, 0, 0.5], ["S", "4i", 0.0709, 0, 0.7552], ["S", "4i", 0.3629, 0, 0.9462], ["Br", "4i", 0.3652, 0, 0.5633]], "relaxed_in": "r²SCAN", "starting_structure": "a calculated one from the Materials Project"}, "values": {"magnetic_order": "antiferromagnetic", "kind_of_order_is_decided_in_this_method": true, "net_moment_μB_per_formula_unit": 0.0, "site_moments_μB": {"Mn1": [4.32, -4.32], "Mn2": [4.39, -4.39]}, "with_spin_orbit": {"sizes_of_spin_moments_μB": {"Mn": 4.35}}, "without_it_on_the_same_k_points": {"sizes_of_spin_moments_μB": {"Mn": 4.35}}, "list_of_orders": [{"order": "the ground state's order (spins opposed in all of the Mn1–Mn1 pairs at 3.94 Å, all of the Mn2–Mn2 pairs at 3.94 Å, all of the Mn1–Mn2 pairs at 4.77 Å and half of the Mn1–Mn1 pairs at 6.66 Å)", "energy_meV_per_magnetic_atom": -25}, {"order": "spins opposed in none of the Mn1–Mn1 pairs at 3.94 Å, none of the Mn2–Mn2 pairs at 3.94 Å, all of the Mn1–Mn2 pairs at 4.77 Å and all of the Mn1–Mn1 pairs at 6.66 Å", "energy_meV_per_magnetic_atom": -23}, {"order": "spins opposed in none of the Mn1–Mn1 pairs at 3.94 Å, none of the Mn2–Mn2 pairs at 3.94 Å, all of the Mn1–Mn2 pairs at 4.77 Å and none of the Mn1–Mn1 pairs at 6.66 Å", "energy_meV_per_magnetic_atom": -21}, {"order": "parallel spins", "energy_meV_per_magnetic_atom": 0}]}, "ground_state": {"method": "r²SCAN", "program": "dft", "energy_above_hull_meV_per_atom": 0}, "notes_on_the_results": {"notes": ["By their coarse meshes of k-points, the list's energies can be several meV off.", "Spins are opposed in all of the Mn1–Mn1 pairs at 3.94 Å and in all of the Mn2–Mn2 pairs at 3.94 Å.", "This is the lowest state found from 12 collinear starts. The list's distances and energies, per Mn, are from rougher runs with fewer k-points, on the structure relaxed from parallel spins. With the two compared states relaxed and with the full k-points, this state lies 26 meV per Mn below parallel spins. The list leaves out further states, from −17.7 up."]}}